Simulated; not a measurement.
{"formula": "K6SBr2Cl2", "space_group": "C2/m", "property": "band gap", "method": {"name": "HSE06, without phonons or spin–orbit coupling, but for the values that name the coupling", "program": "dft", "known_error": "In our tests on 150 semiconductors to which it gave 1 to 4 eV, HSE06 missed the measured gap by 0.3 eV on average, and was up to about 1 eV too narrow in ionic ones."}, "values": {"band_gap_eV": 2.84, "gap_type": "direct", "valence_top_at": "Γ", "conduction_bottom_at": "Γ", "least_direct_gap_eV": 2.84, "band_gap_with_spin_orbit_eV": 2.84}, "structure": {"cell": {"a": 7.926, "b": 13.602, "c": 7.936, "beta": 110.09}, "sites": [["K", "4i", 0.2299, 0, 0.7723], ["K", "8j", 0.2244, 0.1704, 0.2151], ["S", "2a", 0, 0, 0], ["Br", "4h", 0, 0.1763, 0.5], ["Cl", "4g", 0, 0.3425, 0]], "relaxed_in": "r²SCAN+rVV10", "starting_structure": "a calculated one from the Alexandria database"}, "ground_state": {"method": "r²SCAN+rVV10", "program": "dft", "energy_above_hull_meV_per_atom": 64, "band_gap_eV": 2.09, "magnetic_order": "none"}, "notes_on_the_results": {"notes": ["Spin–orbit coupling doesn't change the gap in r²SCAN on this structure, and so is taken not to change HSE06's."]}, "run_times": {"this_property": ["HSE06 single point with band energies (11 atoms, 3×3×3 k-mesh, bands at 5 k-points): 21 s on 16 vCPUs (Intel Xeon).", "r²SCAN single point, 2 runs (11 atoms): 9 s (3×3×3 k-mesh) and 23 s (96 k-points) on 4 vCPUs (Intel Xeon).", "r²SCAN single point with band energies (11 atoms, 3×3×3 k-mesh, bands at 80 k-points): 10 s on 16 vCPUs (Intel Xeon).", "r²SCAN single point with band energies (11 atoms, 3×3×3 k-mesh, bands at 18 k-points): 15 s on 4 vCPUs (Intel Xeon).", "r²SCAN+SOC single point with band energies (11 atoms, 3×3×3 k-mesh, with a search for the band edges over many further k-points): 18 s on 16 vCPUs (Intel Xeon).", "Together these used 16 vCPU-minutes.", "Of these, the runs added for a study of the band edges with spin–orbit coupling (methods run: r²SCAN, r²SCAN+SOC) used 11 vCPU-minutes.", "A calculation may also rest on runs that weren't added for it."]}}